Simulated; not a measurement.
{"formula": "Nd(HSeO3)(SeO3)·2H2O", "space_group": "P2_12_12_1", "property": "band gap", "method": {"name": "HSE06, without phonons or spin–orbit coupling", "program": "our DFT code"}, "notes": ["HSE06's band edges were sought on its k-mesh, at points where the ground state's bands lie at or near their edges, and where its own levels pointed to a narrower gap. So a place that symmetry doesn't fix is usually taken from those bands, and is only rough.", "Real 4f levels can lie within the gap, and absorb light below it.", "Coordinates of k are in the reciprocal axes of the conventional cell.", "The remaining notes are on the crystal's structure and ground state.", "Nd is calculated as trivalent, with its 4f electrons held in the core, so their moment and levels are left out. Its PAW file is pslibrary's, regenerated with an added f projector that was set by agreement with VASP."], "caution": "The crystal's structure or ground state is in some doubt; see the notes after the results.", "values": {"band_gap_eV": 6.04, "gap_type": "indirect", "valence_top_at": "Γ", "conduction_bottom_at": "near k = (0, 0.42, 0)", "least_direct_gap_eV": 6.11, "least_direct_gap_at": "near k = (0, 0.33, 0)"}, "structure": {"cell": {"a": 6.63, "b": 7.076, "c": 16.004}, "sites": [["Nd", "4a", 0.1189, 0.1569, 0.2081], ["H", "4a", 0.0155, 0.4764, 0.0985], ["H", "4a", 0.104, 0.0944, 0.9638], ["H", "4a", 0.0815, 0.2504, 0.8954], ["H", "4a", 0.1164, 0.3313, 0.0341], ["H", "4a", 0.2409, 0.1705, 0.5421], ["Se", "4a", 0.1706, 0.3437, 0.4235], ["Se", "4a", 0.1483, 0.3475, 0.725], ["O", "4a", 0.0249, 0.8388, 0.6976], ["O", "4a", 0.1158, 0.231, 0.5206], ["O", "4a", 0.0548, 0.9557, 0.0821], ["O", "4a", 0.1516, 0.218, 0.9473], ["O", "4a", 0.1453, 0.155, 0.3604], ["O", "4a", 0.1229, 0.3817, 0.0921], ["O", "4a", 0.1952, 0.4779, 0.2616], ["O", "4a", 0.1947, 0.8331, 0.2526]], "relaxed_in": "r²SCAN+rVV10", "starting_structure": "a calculated one from the Materials Project"}, "ground_state": {"method": "r²SCAN+rVV10", "program": "our DFT code", "energy_above_hull_meV_per_atom": 0, "band_gap_eV": 4.98, "magnetic_order_without_4f_moments": "none"}, "notes_on_the_results": {"notes": ["The remaining notes are on the crystal's structure and ground state.", "The crystal's relaxation moved far from the starting structure."], "on_the_method": {"known_error": "In our tests on 19 crystals other than halides to which it gave over 6 eV, HSE06 missed the measured gap, mostly an edge of absorption, by 0.65 eV on average, and was usually too narrow."}}, "run_times": {"this_property": ["Our DFT code, HSE06 single point with band energies (64 atoms, 8 k-points, bands at 6 k-points): 5.2 min on 32 vCPUs (AMD EPYC)."]}}